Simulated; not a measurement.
{"formula": "LaBiO3", "space_group": "Pnma", "property": "elastic stiffness", "method": {"name": "r²SCAN, from the stresses under strains of about 1% with the atoms relaxed, at 0 K", "program": "dft", "known_error": "In our tests of r²SCAN on semiconductors and insulators without moments, the bulk modulus was typically 6% from the measured one (167 crystals), and the shear modulus 4%, mostly too high (57)."}, "notes": ["The constants are the independent ones, in Voigt's notation, with x along a and y in the plane of a and b.", "The first three moduli are a polycrystal's, as Hill's means of Reuss's and Voigt's bounds, and they give the sound speeds and the Debye temperature. The hydrostatic bulk modulus is a single crystal's, in the limit of zero pressure. The minimum conductivity is Cahill's estimate of what vibrations alone would carry in the same solid fully disordered, at high temperature, and isn't the crystal's.", "An elastically stable crystal can still have unstable vibrations.", "The values leave out spin–orbit coupling.", "The remaining notes are on the crystal's structure and ground state.", "With spin–orbit coupling a gap in r²SCAN is usually too narrow, so it needn't be nearer the real one than the gap without."], "structure": {"cell": {"a": 6.55, "b": 8.756, "c": 6}, "sites": [["La", "4a", 0, 0, 0], ["Bi", "4c", 0.0225, 0.25, 0.4868], ["O", "4c", 0.4345, 0.25, 0.6736], ["O", "8d", 0.1728, 0.5764, 0.6508]], "relaxed_in": "r²SCAN", "starting_structure": "a calculated one from the Alexandria database"}, "values": {"bulk_modulus_GPa": 93.1, "shear_modulus_GPa": 37.2, "young_modulus_GPa": 98.5, "poisson_ratio": 0.32, "elastically_stable": true, "elastic_constants_GPa": {"C11": 154, "C12": 52.0, "C13": 68.0, "C22": 123, "C23": 86.1, "C33": 163, "C44": 57.2, "C55": 32.6, "C66": 27.2}, "density_g_per_cm3": 7.64, "hydrostatic_bulk_modulus_GPa": 91.5, "bulk_modulus_bounds_GPa": [91.5, 94.7], "shear_modulus_bounds_GPa": [35.4, 39.0], "universal_anisotropy_index": 0.55, "bulk_over_shear_modulus": 2.5, "young_moduli_along_x_y_z_GPa": [122, 75.8, 95.6], "linear_compressibilities_along_x_y_z_per_TPa": [3.98, 5.24, 1.7], "longitudinal_sound_speed_km_per_s": 4.32, "transverse_sound_speed_km_per_s": 2.21, "mean_sound_speed_km_per_s": 2.47, "debye_temperature_K": 285, "minimum_lattice_thermal_conductivity_W_per_m_K": 0.73}, "ground_state": {"method": "r²SCAN", "program": "dft", "energy_above_hull_meV_per_atom": 79, "magnetic_order": "none"}, "notes_on_the_results": {"notes": ["The remaining notes are on the crystal's structure and ground state.", "Without spin–orbit coupling, a wide gap in r²SCAN of an oxide of Bi is typically within about 10% of the measured edge of absorption."]}, "run_times": {"this_property": ["r²SCAN relaxation in a fixed cell for the elastic constants, 7 runs (20 atoms, 72 k-points): from 16 s (3 steps) to 32 s (5 steps) on 16 vCPUs, summing to 2.9 min."]}}